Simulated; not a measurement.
{"formula": "LaMg9Rh3", "space_group": "C2/m", "property": "electric field gradients and quadrupole couplings", "method": {"name": "r²SCAN", "program": "dft", "known_error": "In our tests on 74 crystals, 83 quadrupole couplings of various elements lay typically 10% from the measured ones, and within 25% four times in five, though small ones can be far off."}, "notes": ["The gradients are for atoms at rest. Vzz is the tensor's principal value of largest size. A coupling is the size of eQVzz/h, for the isotope's tabulated quadrupole moment Q (Stone, IAEA, INDC(NDS)-0833, 2021). A site's number counts its element's sites in the structure's order."], "caution": "Some of these results are doubtful; see the notes after them.", "values": {"sites": {"La": {"Vzz_1e21_V_per_m2": 7.17, "asymmetry": 0.3, "Vzz_axis": "at 78° to its shortest bond (to Mg)", "isotope": "139La", "quadrupole_coupling_size_MHz": 35.7, "highest_NQR_line_MHz": 7.58}, "Mg1": {"Vzz_1e21_V_per_m2": -1.88, "asymmetry": 0.59, "isotope": "25Mg", "quadrupole_coupling_size_MHz": 9.02, "highest_NQR_line_MHz": 2.55}, "Mg2": {"Vzz_1e21_V_per_m2": -1.9, "asymmetry": 0.72, "isotope": "25Mg", "quadrupole_coupling_size_MHz": 9.14, "highest_NQR_line_MHz": 2.53}, "Mg3": {"Vzz_1e21_V_per_m2": -1.62, "asymmetry": 0.85, "isotope": "25Mg", "quadrupole_coupling_size_MHz": 7.81, "highest_NQR_line_MHz": 2.12}, "Rh1": {"Vzz_1e21_V_per_m2": 1.59, "asymmetry": 0.9}, "Rh2": {"Vzz_1e21_V_per_m2": -12.4, "asymmetry": 0.1}}}, "structure": {"cell": {"a": 5.662, "b": 13.594, "c": 7.273, "beta": 112.75}, "sites": [["La", "2a", 0, 0, 0], ["Mg", "2d", 0, 0.5, 0.5], ["Mg", "8j", 0.1185, 0.3853, 0.2134], ["Mg", "8j", 0.1491, 0.1769, 0.3252], ["Rh", "2c", 0, 0, 0.5], ["Rh", "4e", 0.25, 0.25, 0]], "relaxed_in": "r²SCAN", "starting_structure": "a calculated one from the Alexandria database"}, "ground_state": {"method": "r²SCAN", "program": "dft", "energy_above_hull_meV_per_atom": 77, "magnetic_order": "none"}, "notes_on_the_results": {"notes": ["At Mg1, Mg2, Mg3, Rh1 and Rh2, a coarser mesh of k-points may change the gradient by up to a quarter, or by 0.04 × 10²¹ V/m² where it is small.", "Where the asymmetry is near 1, Vzz's sign and axis say little."]}, "run_times": {"this_property": ["r²SCAN single point with electric field gradients, 2 runs (13 atoms): 24 s (420 k-points) and 26 s (756 k-points) on 16 vCPUs (Intel Xeon)."]}}